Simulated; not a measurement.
{"formula": "MgInAlSe4", "space_group": "I-4", "property": "pair of antisites", "of": {"defect": "Al and In on each other's sites", "charge": 0}, "method": {"name": "r²SCAN+rVV10 supercell, relaxed in a fixed cell", "program": "dft", "known_error": "It wasn't checked against measurement; in our tests larger cells changed it by up to 0.52 eV, and may change it by more where the two atoms aren't neighbours or leave their sites."}, "notes": ["Two nearby atoms of unlike elements, from among Al, In and Mg, were exchanged in a supercell of 63 atoms that repeats every 10.9 Å, and all atoms were relaxed in the fixed cell.", "Only the neutral defect was calculated, though in a crystal with a gap a charged one may cost less.", "The remaining notes are on the crystal's structure and ground state.", "The gap in r²SCAN+rVV10 is typically 20 to 30% too narrow, by our tests."], "structure": {"cell": {"a": 5.88, "c": 10.892}, "sites": [["Mg", "2a", 0, 0, 0], ["In", "2b", 0, 0, 0.5], ["Al", "2c", 0, 0.5, 0.25], ["Se", "8g", 0.2483, 0.2485, 0.1409]], "relaxed_in": "r²SCAN+rVV10", "starting_structure": "a calculated one from the Alexandria database"}, "values": {"energy_to_exchange_two_nearby_atoms_eV": 0.11}, "ground_state": {"method": "r²SCAN+rVV10", "program": "dft", "energy_above_hull_meV_per_atom": 4, "magnetic_order": "none"}, "notes_on_the_results": {"notes": ["The cheapest pair is Al–In (4.01 Å), whose exchange takes 0.11 eV.", "The mean distance to the atoms that were nearest to each site goes from 2.39 to 2.59 Å with In on Al's site (4 Se) and from 2.59 to 2.41 Å with Al on In's site (4 Se).", "The crystal's gap in r²SCAN+rVV10 is 2.41 eV, and the swap leaves no level deep in it, and no free electrons or holes.", "A learned potential (PET-OMat) gave DFT its first guesses, and found no other low minimum by pushing the atoms around this pair, leaving aside any in which it goes back. Also relaxed: In–Mg (4.16 Å), 0.16 eV higher; Al–Mg (4.01 Å), 0.42 eV higher."]}, "run_times": {"this_property": ["The learned potential PET-OMat, relaxations of a supercell with an antisite pair (63 atoms, 3 defect positions): 38 s on 16 vCPUs (AMD EPYC).", "r²SCAN+rVV10 relaxation in a fixed cell, 4 runs (63 atoms, 4 k-points): from 20 s (4 steps) to 40 s (5 steps) on 16 vCPUs (AMD EPYC), summing to 2.1 min.", "r²SCAN+rVV10 single point, 7 runs (63 atoms): from 25 s (4 k-points, spin-polarised) to 66 s (3×3×3 k-mesh) on 16 vCPUs (AMD EPYC), summing to 4.6 min.", "r²SCAN+rVV10 single point, 2 runs (7 atoms): 5 s (36 k-points) and 10 s (243 k-points) on 4 vCPUs (AMD EPYC).", "Together these used 2.0 vCPU-hours.", "Its runs, timed or not, include those on the perfect crystal."]}}